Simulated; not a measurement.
{"formula": "Hf3NbV8", "space_group": "R3m", "property": "Bader charges", "method": {"name": "r²SCAN, with Bader's analysis of the density", "program": "our DFT code", "known_error": "In our tests on over 100 crystals, our DFT code's and VASP's mean charges of an element differed by 0.01 e in the median, and by about 0.3 e at most, in perchlorates, where our DFT code's match a calculation with all the electrons."}, "notes": ["Sites are numbered by element in the order of the structure's list, and are given only where an element's atoms differ by 0.05 e or more.", "A Bader charge is not an oxidation state: in a salt it's usually smaller, and in an alloy it also counts how the atoms share the space.", "Our own script averages the atoms' charges, and gives any maximum of the density on a bond between two like atoms of a non-metal or metalloid to those atoms.", "Electrons between the atoms, as in an electride, count as an atom's unless the density has a maximum there.", "The values leave out spin–orbit coupling.", "The remaining notes are on the crystal's structure and ground state.", "r²SCAN can give a metal moments that are too large, or that the real one lacks, and can choose the wrong order."], "caution": "The crystal's structure or ground state is in some doubt; see the notes after the results.", "values": {"mean_charges_e": {"Hf": 0.98, "Nb": 0.17, "V": -0.39}, "charges_of_unlike_sites_e": {"Hf1": 1.05, "Hf2": 0.92, "Hf3": 0.95, "V1": -0.25, "V2": -0.47, "V3": -0.37, "V4": -0.43}, "mean_basin_volumes_Å3": {"Hf": 16.4, "Nb": 18.7, "V": 15.8}}, "structure": {"cell": {"a": 5.151, "c": 25.378}, "sites": [["Hf", "3a", 0, 0, 0], ["Hf", "3a", 0, 0, 0.125], ["Hf", "3a", 0, 0, 0.5028], ["Nb", "3a", 0, 0, 0.6259], ["V", "3a", 0, 0, 0.3136], ["V", "3a", 0, 0, 0.8136], ["V", "9b", 0.1652, 0.8348, 0.8986], ["V", "9b", 0.1682, 0.8318, 0.3947]], "relaxed_in": "r²SCAN", "starting_structure": "a calculated one from the Alexandria database"}, "ground_state": {"method": "r²SCAN", "program": "our DFT code", "energy_above_hull_meV_per_atom": 37, "magnetic_order": "ferrimagnetic", "kind_of_order_is_decided_in_this_method": false}, "notes_on_the_results": {"notes": ["The remaining notes are on the crystal's structure and ground state.", "Another structure of this formula, one from Alexandria in space group P3m1, lies 14 meV per atom below the crystal.", "The magnetic order is undecided, since the lowest states are too close to rank with confidence."]}, "run_times": {"this_property": ["Our DFT code, r²SCAN single point with Bader charges (12 atoms, 512 k-points, spin-polarised): 83 s on 16 vCPUs (AMD EPYC)."]}}